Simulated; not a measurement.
{"formula": "LaPt4B", "space_group": "P6/mmm", "property": "relaxed structure and formation energy", "method": {"name": "r²SCAN", "program": "our DFT code", "known_error": "On alloys and other crystals with few anions or none in our tests, it missed measured formation enthalpies by 0.05 eV per atom and volumes by 1.5% on average. Its competing phases and elements may have used any of our builds. Put on one zero, their energies agreed within 0.13 meV per atom in nine of ten, but about one magnetic run in fifty ended in another state."}, "notes": ["A learned potential took the relaxation's first steps, and DFT finished it. No distortion of lower symmetry was looked for, except any that an order of spins or orbitals brings, so the crystal may be unstable against one.", "The values with spin–orbit coupling rest on a further run, with no atom moved. All the others leave it out. In our tests on six compounds, our DFT code and VASP differed by 0.01 eV per atom on average in the coupling's effect on the formation energy.", "The hull is built from a list of measured and predicted phases of these elements, in the same method. Most of those were relaxed by a learned potential and then loosely by DFT, which in a few left the potential's cell as it was.", "In our tests the cohesive energies of 22 transition metals missed by 0.4 eV per atom on average, and a compound carries its elements' errors in proportion.", "The states at the Fermi level are averaged over about 0.1 eV.", "A label such as La1 counts that element's sites, in the structure's order.", "The formation energy is relative to double hcp La, fcc Pt and α-rhombohedral B.", "Our list of phases has no other structure of this formula, so none was compared.", "The relaxed crystal is itself among the listed phases, one from the Materials Project."], "structure": {"cell": {"a": 5.497, "c": 7.672}, "sites": [["La", "1a", 0, 0, 0], ["La", "1b", 0, 0, 0.5], ["Pt", "2c", "1/3", "2/3", 0], ["Pt", "6i", 0.5, 0, 0.3], ["B", "2d", "1/3", "2/3", 0.5]], "relaxed_in": "r²SCAN", "before_relaxation": {"source": "a calculated one from the Materials Project", "space_group": "P6/mmm", "cell": {"a": 5.49, "c": 7.699}, "sites": [["La", "1a", 0, 0, 0], ["La", "1b", 0, 0, 0.5], ["Pt", "2c", "1/3", "2/3", 0], ["Pt", "6i", 0.5, 0, 0.2997], ["B", "2d", "1/3", "2/3", 0.5]]}}, "values": {"formation_energy_eV_per_atom": -0.886, "energy_above_hull_meV_per_atom": 3, "cohesive_energy_eV_per_atom": 6.36, "band_gap_eV": 0.0, "states_at_fermi_level_per_eV_per_atom": 0.28, "unenhanced_sommerfeld_coefficient_mJ_per_K2_per_mol_of_atoms": 0.66, "density_g_per_cm3": 15.39, "volume_Å3_per_atom": 16.73, "magnetic_order": "none", "formation_energy_with_spin_orbit_eV_per_atom": -0.853, "band_gap_with_spin_orbit_eV": 0.0, "states_at_fermi_level_with_spin_orbit_per_eV_per_atom": 0.31, "dimensions_of_bonding": 3, "is_polar": false, "nearest_neighbours_Å": {"Pt–B": 2.21, "Pt–Pt": 2.75, "La–Pt": 3.15}, "neighbours": {"La1": "18 Pt (6 at 3.17 and 12 at 3.59 Å) and 2 La at 3.84 Å", "La2": "12 Pt at 3.15 Å, 6 B at 3.17 Å and 2 La at 3.84 Å", "Pt1": "9 Pt (6 at 2.80 and 3 at 3.17 Å) and 3 La at 3.17 Å", "Pt2": "2 B at 2.21 Å (92° apart), 7 Pt (4 at 2.75, 2 at 2.80 and 1 at 3.07 Å) and 4 La (2 at 3.15 and 2 at 3.59 Å)", "B": "6 Pt at 2.21 Å and 3 La at 3.17 Å [BPt₆La₃ tricapped trigonal prism]"}, "lowest_mixture_of_other_formulas": [{"formula": "La2Pt8B", "space_group": "Amm2", "share_of_atoms": 0.367, "formation_energy_eV_per_atom": -0.911, "structure_is_by_analogy": true}, {"formula": "LaPt3B", "space_group": "P4mm", "share_of_atoms": 0.333, "formation_energy_eV_per_atom": -0.98, "structure_is_by_analogy": true}, {"formula": "LaPt6B2", "space_group": "P6/mmm", "share_of_atoms": 0.3, "formation_energy_eV_per_atom": -0.76, "structure_is_from": "Alexandria"}], "energy_above_that_mixture_meV_per_atom": 3}, "notes_on_the_results": {"notes": ["No lower state came from starting with parallel spins.", "Its electrons could fill whole bands, but these overlap the next by at least 1.34 eV."]}, "run_times": {"relaxation_and_ground_state": ["The learned potential PET-MAD, first guess at the structure, which DFT may not use (12 atoms): 14 s on 4 vCPUs (AMD EPYC).", "Our DFT code, r²SCAN single point, 5 runs (12 atoms): from 6 s (245 k-points, light settings) to 26 s (245 k-points, spin-polarised, light settings) on 4 vCPUs (Intel Xeon), summing to 77 s.", "Our DFT code, r²SCAN relaxation (12 atoms, 245 k-points, 5 steps): 13 s on 4 vCPUs (Intel Xeon 6975P-C).", "Our DFT code, r²SCAN relaxation (12 atoms, 567 k-points, 4 steps): 14 s on 16 vCPUs (AMD EPYC).", "Our DFT code, r²SCAN single point with band energies (12 atoms, 245 k-points, bands at 109 k-points): 16 s on 4 vCPUs (Intel Xeon 6975P-C).", "Our DFT code, r²SCAN single point with density of states (12 atoms, 108 k-points, 864-point k-mesh for the density of states): 28 s on 4 vCPUs (AMD EPYC).", "Our DFT code, r²SCAN+SOC single point with density of states (12 atoms, 108 k-points, 864-point k-mesh for the density of states): 76 s on 4 vCPUs (Intel Xeon 6975P-C).", "Together these used 19 vCPU-minutes."]}}